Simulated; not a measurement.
{"formula": "BiCoSe", "space_group": "P2_13", "property": "point defect", "of": {"defect": "As on Se's site"}, "method": {"name": "r²SCAN supercell at one k-point, searched from several starting structures in PBEsol, corrected for its size, and set against HSE06's band edges", "program": "VASP 6.6.1, with our DFT code for the band edges and the permittivity, and pydefect 0.10.1 for the correction", "known_error": "Twenty-four acceptors' levels were 0.26 eV from measured ones on average, and mostly too deep; formation energies were 0.5 eV off for Schottky and Frenkel pairs, nearly all in halides, and a like calculation of neutral oxygen vacancies was 0.8 eV off."}, "notes": ["Charges from +1 to −1 were calculated, in a supercell of 48 atoms whose images lie 10.6 Å apart. There, at one mean-value k-point, away from Γ, VASP relaxed eight defect structures with PBEsol, and then, with r²SCAN, the best at each charge that the defect held. A relaxation stops, often at its first step in the second functional, once it is predicted to gain under 4 meV more in the first or 8 meV in the second, and that gain is counted. One that runs out of steps may have up to 50 meV left. The size correction (after Kumagai and Oba) uses a static permittivity of 35, from our DFT code's perturbation theory with r²SCAN. That functional gives this crystal a direct gap of only 0.54 eV, so the permittivity is a rough one, from a coarse k-mesh that avoids the points of high symmetry.", "This method can miss carriers that trap themselves on low-spin Co in its oxides, so it may miss one on Co here, and a shallow level may in truth be deep.", "Only the nearest neighbours are listed, so longer bonds may be left out. HSE06 may make the gap of a non-magnetic compound of Co far too wide, as it does pyrite's by over 1 eV, so levels may lie nearer one edge or both than is given. The edges' error also passes into the formation energies of charged states, and of those with a shallow or localised carrier.", "The remaining notes are on the crystal's structure and ground state.", "Without spin–orbit coupling, the gap in r²SCAN of a compound of Pb, Bi or Po can be far wider than the real one, as it is in PbTe and Bi₂Te₃.", "With spin–orbit coupling a gap in r²SCAN is usually too narrow, so it needn't be nearer the real one than the gap without.", "r²SCAN puts the magnetic metals Cr, Fe and Co too low in energy beside many of their compounds, so this crystal's energy above the hull may be too high."], "caution": "Some of these results are doubtful; see the notes after them.", "values": {"host_band_gap_eV": 0.82, "stable_charges": [0, -1], "transition_levels": [{"charges": "0/-1", "above_valence_band_eV": 0.01, "below_conduction_band_eV": 0.82, "kind": "shallow acceptor"}], "formation_energy_with_fermi_level_at_valence_band_top_eV": {"0": 0.87, "-1": 0.88}, "formation_energy_with_fermi_level_in_mid_gap_eV": 0.47, "growth_for_these_energies": {"favours_the_defect": "most", "chemical_potentials_from_elements_at_0_K_eV": {"As": -0.42, "Se": -0.72}, "in_equilibrium_with": ["the phases into which the crystal would decompose, in its place", "elemental Bi", "elemental Co", "solid Bi₂Se₃ from the Materials Project", "solid CoAs₂ from the Materials Project"]}}, "structure": {"cell": {"a": 6.133}, "sites": [["Bi", "4a", 0.3658, 0.3658, 0.3658], ["Co", "4a", 0.0172, 0.0172, 0.0172], ["Se", "4a", 0.6257, 0.6257, 0.6257]], "relaxed_in": "r²SCAN", "starting_structure": "a calculated one from the Alexandria database"}, "ground_state": {"method": "r²SCAN", "program": "our DFT code", "energy_above_hull_meV_per_atom": 115, "magnetic_order": "none"}, "notes_on_the_results": {"notes": ["Aligned by the mean electrostatic potential, HSE06's valence-band top lies 0.29 eV below r²SCAN's, and its conduction-band bottom 0.16 eV above r²SCAN's, whose gap is 0.37 eV with the supercell's settings. These values leave out spin–orbit coupling, which narrows the ground state's gap by 0.11 eV. Unless it is said below, a deep level stays put while those edges move, so its depth changes by that edge's shift.", "The level (0/−1) is shallow: no deeper state of its hole was found by a search that began in PBEsol, and a hydrogen-like model with a calculated band mass of 0.47 free-electron masses binds it by under 0.01 eV.", "At a charge of −1, it has 3 Co at 2.43 Å and 1 Bi at 2.74 Å, where Se had 3 Co at 2.45 Å and 1 Bi at 2.76 Å.", "These energies put the crystal 115 meV per atom above its competing phases of other formulas, so it is taken as level with them, which narrows the chemical potentials' range or fixes them.", "No growth is in equilibrium with so unstable a crystal. Its own atoms' chemical potentials are on average 0.12 eV higher than those that are used, and one element's may be many times that, which would shift the formation energies, but not the levels.", "The remaining notes are on the crystal's structure and ground state.", "Learned potentials relaxed some other structures of this formula and put them higher, and DFT didn't calculate them, so one may still be lower."]}, "run_times": {"this_property": ["Our DFT code, HSE06 single point with band energies (12 atoms, 54 k-points, bands at 3 k-points): 2.3 min on 16 vCPUs (Intel Xeon).", "Our DFT code, HSE06 single point (12 atoms, 54 k-points): 58 s on 16 vCPUs (Intel Xeon).", "Our DFT code, r²SCAN single point with band energies (12 atoms, 5×5×5 k-mesh, bands at 4 k-points): 24 s on 4 vCPUs (Intel Xeon).", "Our DFT code, r²SCAN DFPT permittivity and Born charges with their ground state (12 atoms, 32 k-points): 28 min on 4 vCPUs (Intel Xeon).", "Our DFT code, r²SCAN DFPT Γ-point phonons with their ground state (12 atoms, 32 k-points): 23 min on 16 vCPUs (Intel Xeon).", "pydefect, finite-size charge corrections, 7 runs: 2 to 3 s each on 4 vCPUs (AMD EPYC), summing to 18 s.", "Its runs, timed or not, include those on the perfect crystal, and any on an element, but not those behind its hull of competing phases."]}}